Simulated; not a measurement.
{"formula": "ScTaCo2Sb2", "space_group": "Pmn2_1", "property": "spin–orbit splittings at the band edges", "method": {"name": "r²SCAN with spin–orbit coupling", "program": "dft", "known_error": "In our tests on 11 semiconductors with no atom heavier than tellurium, r²SCAN's split-off energies were typically 5% under the measured ones (in Carrier and Wei, arXiv:cond-mat/0403409), while its gaps are usually too narrow, and its spin splittings have had only one test against measurement (Sakano et al., arXiv:1205.3005)."}, "notes": ["The bands, and so the gap, were made self-consistent with spin–orbit coupling, with no atom moved.", "Coordinates of k are in the reciprocal axes of the conventional cell.", "The remaining notes are on the crystal's structure and ground state.", "r²SCAN puts the magnetic metals Cr, Fe and Co too low in energy beside many of their compounds, so one that has been made can seem unstable, most of all where that element is among its competing phases."], "caution": "The crystal's structure or ground state is in some doubt; see the notes after the results.", "values": {"r²SCAN_gap_without_the_coupling_eV": 0.98, "r²SCAN_gap_with_the_coupling_eV": 0.95, "valence_top_at": "zone-boundary point k = (0, 0.5, 0)", "conduction_bottom_at": "zone-boundary point k = (0.5, 0, 0)", "valence_spin_splitting_meV": 0, "valence_spin_splitting_coefficient_α_eV_Å": 0.11, "conduction_spin_splitting_meV": 0, "conduction_spin_splitting_coefficient_α_eV_Å": 0.13}, "structure": {"cell": {"a": 4.22, "b": 8.455, "c": 5.975}, "sites": [["Sc", "2a", 0, 0.1231, 0], ["Ta", "2a", 0, 0.6246, 0.0157], ["Co", "2a", 0, 0.3862, 0.2725], ["Co", "2a", 0, 0.8601, 0.2434], ["Sb", "2a", 0, 0.1241, 0.4999], ["Sb", "2a", 0, 0.6277, 0.5176]], "relaxed_in": "r²SCAN", "starting_structure": "a calculated one from the Open Quantum Materials Database"}, "ground_state": {"method": "r²SCAN", "program": "dft", "energy_above_hull_meV_per_atom": 10, "magnetic_order": "none"}, "notes_on_the_results": {"notes": ["Without the coupling, neither edge is a threefold level that lies clear of the other bands, so no split-off energy is given.", "Spins at the valence edge: the band's two branches lie within 1 meV of each other. Near the zone-boundary point k = (0, 0.5, 0) they part by 2αk, with a linear coefficient α of 0.11 eV Å along [1 0 0] and next to nothing across it. The spins keep mostly to one axis, along [0 1 0]. Their component along it makes up 95% of their squared length, with each direction of k weighted by its splitting squared. Rashba's pattern makes up 72% of the spins' squared length, with the same weights.", "Spins at the conduction edge: the band's two branches lie within 1 meV of each other. Near the zone-boundary point k = (0.5, 0, 0) they part by 2αk, with a linear coefficient α of 0.13 eV Å along [0 0 1], 0.07 along [1 0 0], and next to nothing at right angles to both. The spins keep mostly to one axis, along [0 1 0]. Their component along it makes up 100% of their squared length, with each direction of k weighted by its splitting squared. But the spin–orbit field that splits the branches keeps less to one axis than the spins do, since they follow it more fully along some axes than along others. The field's share, which is the largest α² over the sum of α² along α's three principal axes, is 79%, and counts as the overall share. Rashba's pattern makes up 50% of the spins' squared length, with the same weights.", "The remaining notes are on the crystal's structure and ground state.", "The crystal lies 10 meV per atom above another structure of this formula, one from our own calculations in space group I-42d.", "Without spin–orbit coupling, a narrow gap in r²SCAN of a compound of Sb, Te, Hg or Tl can be too wide as well as too narrow."]}, "run_times": {"this_property": ["r²SCAN+SOC single point with band energies (12 atoms, 48 k-points, with a search for the band edges over many further k-points): 60 s on 16 vCPUs (AMD EPYC)."]}}